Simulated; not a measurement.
{"formula": "Ba2InAlSe5", "space_group": "Cmc2_1", "property": "orbital make-up of the electronic states", "method": {"name": "r²SCAN+rVV10, with Löwdin's projections of the states", "program": "our DFT code", "known_error": "In our tests on 61 crystals, our DFT code and VASP agreed within 0.05 eV on a centre and 1 point on a share nine times in ten, but another choice of orbitals often changes a share by 10 to 60% of itself, and typically moves a centre by 0.1 eV, or by 0.3 for an early metal's d and 0.7 for a metal's p."}, "notes": ["Our DFT code projects the states on free atoms' orbitals, made orthogonal by Löwdin's method, and our own script averages over energy, so counts and shares are approximate.", "A shell's centre is the mean energy of the middle 80% of its filled states, over all its element's atoms, and its marks are the means around their 10% and 90% points. Its count includes its share of the bonds, so a formally empty shell has one too.", "Energies are from the valence-band top, and states are counted down to −17 eV. A shell may have gaps between its marks, so its centre is a mean and needn't be a level. Weight in a distant band can pull a mark far out, and the centre too.", "The shares of the highest filled and the lowest empty state are means over any states that are degenerate with them. Those within 0.3 eV can differ, since a flatter band nearby can outweigh that state.", "The rest of the states lies in shells that aren't named, such as most elements' outer s, or in no orbital, as between the atoms. Most metals' empty p shells aren't projected on, so their neighbours' counts and shares take in part of that weight.", "The empty d shell of Ba is projected on for the shares, and not for the counts.", "The d shell of Ba is wide enough to take in part of the neighbours' states, so its weight in the filled states can be too high.", "These states are calculated without spin–orbit coupling, which would split Ba 5p, In 5p and Se 4p.", "The remaining notes are on the crystal's structure and ground state.", "The gap in r²SCAN+rVV10 is typically 20 to 30% too narrow, by our tests."], "structure": {"cell": {"a": 4.104, "b": 19.364, "c": 12.904}, "sites": [["Ba", "4a", 0, 0.1153, 0], ["Ba", "4a", 0, 0.1228, 0.3786], ["In", "4a", 0, 0.2214, 0.659], ["Al", "4a", 0, 0.436, 0.2401], ["Se", "4a", 0, 0.0472, 0.638], ["Se", "4a", 0, 0.2855, 0.0193], ["Se", "4a", 0, 0.3163, 0.2999], ["Se", "4a", 0, 0.3543, 0.6879], ["Se", "4a", 0, 0.4957, 0.3986]], "relaxed_in": "r²SCAN+rVV10", "starting_structure": "a calculated one from the Alexandria database"}, "values": {"filled_shells": {"Ba 5p": {"electrons_per_atom": 6.0, "centre_eV": -12.09, "lower_mark_eV": -12.9, "upper_mark_eV": -11.0}, "In 5s": {"electrons_per_atom": 1.0, "centre_eV": -5.4, "lower_mark_eV": -11.2, "upper_mark_eV": -3.9}, "In 5p": {"electrons_per_atom": 1.6, "centre_eV": null, "lower_mark_eV": null, "upper_mark_eV": -1.5}, "Al 3p": {"electrons_per_atom": 1.7, "centre_eV": null, "lower_mark_eV": null, "upper_mark_eV": -1.7}, "Se 4p": {"electrons_per_atom": 4.9, "centre_eV": -1.6, "lower_mark_eV": -4.0, "upper_mark_eV": -0.4}}, "shares_within_0.3_eV_of_the_valence_band_top_percent": {"Se 4p": 92, "Ba 5d": 4, "the rest": 3}, "shares_within_0.3_eV_of_the_conduction_band_bottom_percent": {"In 5s": 35, "Se 4p": 28, "Ba 5d": 13, "In 5p": 4, "Al 3p": 2, "the rest": 18}, "shares_of_the_highest_filled_state_percent": {"Se 4p": 94, "Ba 5d": 4, "the rest": 2}, "shares_of_the_lowest_empty_state_percent": {"In 5s": 36, "Se 4p": 23, "Ba 5d": 14, "In 5p": 4, "Al 3p": 1, "the rest": 23}}, "ground_state": {"method": "r²SCAN+rVV10", "program": "our DFT code", "energy_above_hull_meV_per_atom": 35, "magnetic_order": "none"}, "notes_on_the_results": {"notes": ["Part of In 5p lies far down, among the s bands, which pull its lower mark down to −12.7 eV, and can pull its centre too, which comes out at −5.12 eV, so neither is given as a value.", "Part of Al 3p lies far down, among the s bands, which pull its lower mark down to −12.6 eV, and can pull its centre too, which comes out at −5.56 eV, so neither is given as a value.", "The highest energy at which Ba 5p holds most of the states is −11.78 eV, with no empty range between that and the next filled states."]}, "run_times": {"this_property": ["Our DFT code, r²SCAN+rVV10 single point with density of states, 2 runs (18 atoms, 108 k-points, 980-point k-mesh for the density of states): 2.7 to 2.9 min each on 16 vCPUs (AMD EPYC).", "Of these, the runs added for the analysis of the shells (methods run: r²SCAN+rVV10) used 47 vCPU-minutes.", "Of these, the runs added for the analysis of the band edges (methods run: r²SCAN+rVV10) used 43 vCPU-minutes.", "A calculation may also rest on runs that weren't added for it."]}}